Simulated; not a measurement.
{"step": "HCHO* → CH2* + O*", "covered_by": "Cl*, 6 in the cell, or 5.9 a nm²", "face": "Ru(0001)", "about": "Part of a network of reactions for the thermal atomic layer deposition of Ru on itself. The slab was cut from the crystal at rev-vdW-DF2's lattice (a = 2.711, c = 4.276 Å), and is 6.4 Å thick, with its lowest 50% of atoms held. In rev-vdW-DF2's tests of this slab with Cl, CO and an adatom, a finer k-mesh than the energies' moved an energy of adsorption by up to 0.01 eV (0.5%), a wider cell (where the site was the same) by 0.01 eV (0.6%), and more held layers by 0.07 eV (3.3%), where the percentages are of those energies' mean size.", "method": "Plane-wave PAW DFT in our DFT code. rev-vdW-DF2 made the structures and vibrations, from starts that learned potentials proposed, and r²SCAN+rVV10, optB88-vdW and RPBE are single points on those structures. optB88-vdW is close kin to rev-vdW-DF2, so their agreement shows little. RPBE has no dispersion, so it binds large fragments too weakly, to the slab and to each other. A star marks what is adsorbed. Energies are electronic, with no zero-point energy unless they say so. PET-MAD ran with D3 dispersion. The slab is Ru64, with its lowest 32 atoms held, in a cell of 1.02 nm² by 22.5 Å, with a dipole correction. Its k-mesh is 2×2 shifted for structures and 3×3 shifted for energies, which are extrapolated from a Gaussian smearing of 0.2 eV. Each energy had a search for lower electronic states. rev-vdW-DF2's also tested for a magnet, and the other methods have spin only where it found one. In a bond or a structure the slab's atoms are marked (s) and the layer's (l), and z is from the slab's highest atom under the layer alone. Atoms count as bonded within 1.22 times the sum of their covalent radii plus 0.1 Å, and hollows of different stacking aren't told apart. Wavenumbers are with the slab held still, so by the reduced mass the stretch of a bond to one of its atoms is too low, by up to about half where that atom is much the lighter. The layer is held still too, so the stretch of a heavy atom's bond to one of its light atoms can be several times too low. The layer's copies are spectators, and whatever the equation names is added to them. Every structure has that same count, which stay whole on the slab but are arranged anew, and its energy is taken against the layer alone, as its own search arranged it, which needn't be the lowest way. What is added can squeeze the spectators into the rest of a small cell, which can cost more than on a wide face at this coverage. Only a metal atom that is added, bare or in a complex, may bond to spectators, and not if one of its ligands is their like. Any other bond to one counts as another species, and so as another step. Whether such a layer would form, or last at a process's temperature, isn't tested here. Each reactant and product is at its lowest found, in a cell of its own with the whole layer.", "the_layer_alone_in_rev-vdW-DF2": {"copies_by_their_bonds": {"Cl to 3 Ru": 4, "Cl to 2 Ru": 2}}, "search": "The learned potential PET-MAD began 18 scans and 40 guesses with the bonds half made, tried tops in 64 further arrangements of the spectators, and refined the lowest. DFT tried 3 of its lowest paths, and a lower one may exist. Moves between sites, of the spectators too, are taken to be faster than the step.", "known_errors": ["Against 15 barriers of small molecules on Ru, Rh, Ir and NiAl, derived from measurements (three are those of functionals that match molecular beams, one of them RPBE), the mean absolute error was 0.41 eV (46% of the mean size) in rev-vdW-DF2, 0.50 (55%) in r²SCAN+rVV10, 0.35 (39%) in optB88-vdW and 0.16 (18%) in RPBE. On average rev-vdW-DF2 put the 7 from the gas 0.56 eV (77%) too low, the 5 splittings on the surface 0.29 eV (31%) too low and the 3 recombinations 0.28 eV (22%) too high. In rev-vdW-DF2, 29 differences between them of over 0.2 eV (0.87 on average) were 58% off, and 86% had the right sign. So rev-vdW-DF2 missed our pass mark (0.2 eV and 25%, with differences under 50% off and 85% right in sign). RPBE met it. Trends between faces are barely tested. No measured case had a halogen, a precursor or a large ligand, or was on Mo or a silicide.", "That check is of clean faces. Among spectators only two values were checked, water's binding among O on Ru and CO's barrier to burning among O on Rh (with 0.44 of a layer, against the measured 0.5), and the mean absolute error was 0.18 eV (20% of the mean size) in rev-vdW-DF2, 0.33 (37%) in r²SCAN+rVV10, 0.18 (21%) in optB88-vdW and 0.27 (30%) in RPBE. These are too few for a pass.", "A lower arrangement may exist. A fragment that is no step's reactant has seldom had such a start.", "Of 161 random states and tops on covered faces, a search twice as long from another seed found one lower by over 0.1 eV for 29 (18%), by 1.12 eV at most, and only a higher one for 25. It found one for 1 of the 2 that had none.", "In 14 random cases with no spin in the narrower cells, VASP's r²SCAN+rVV10 gave the saddles' heights over their two ends within 0.008 eV of this program's on average (1.0% of their mean size), and 0.04 eV at worst."], "outcome": "The top is a saddle that was converged on DFT's forces, with a negative curvature along its mode. DFT relaxations from its two sides gave the structures before and after it. Those could stop at 0.05 eV/Å, so either may be a shelf and no true minimum.", "top_above_the_reactants_eV": {"covered": {"rev-vdW-DF2": 0.97, "r²SCAN+rVV10": 0.93, "optB88-vdW": 0.99, "RPBE": 1.06, "range": "0.13 eV, 13% of their mean size (0.06 eV without RPBE)"}, "clean": {"rev-vdW-DF2": 0.83, "r²SCAN+rVV10": 0.89, "optB88-vdW": 0.82, "RPBE": 0.85}}, "top_above_the_free_molecule_eV": {"covered": {"rev-vdW-DF2": 0.11, "r²SCAN+rVV10": -0.07, "optB88-vdW": 0.08, "RPBE": 1.09, "range": "1.16 eV, 344% of their mean size (0.18 eV without RPBE)", "signs": "differ"}, "clean": {"rev-vdW-DF2": -0.56, "r²SCAN+rVV10": -0.72, "optB88-vdW": -0.54, "RPBE": 0.26}}, "top_above_the_products_eV": {"covered": {"rev-vdW-DF2": 1.87, "r²SCAN+rVV10": 1.97, "optB88-vdW": 1.8, "RPBE": 1.88, "range": "0.17 eV, 9% of their mean size (0.17 eV without RPBE)"}, "clean": {"rev-vdW-DF2": 2.01, "r²SCAN+rVV10": 2.24, "optB88-vdW": 1.9, "RPBE": 1.87}}, "reaction_energy_eV": {"covered": {"rev-vdW-DF2": -0.9, "r²SCAN+rVV10": -1.04, "optB88-vdW": -0.81, "RPBE": -0.82, "range": "0.23 eV, 26% of their mean size (0.23 eV without RPBE)", "signs": "agree"}, "clean": {"rev-vdW-DF2": -1.17, "r²SCAN+rVV10": -1.35, "optB88-vdW": -1.08, "RPBE": -1.02}}, "rise_of_the_top_from_the_clean_face_eV": {"rev-vdW-DF2": 0.67, "r²SCAN+rVV10": 0.66, "optB88-vdW": 0.63, "RPBE": 0.83, "range": "0.20 eV, 29% of their mean size (0.04 eV without RPBE)", "signs": "agree"}, "rates": {"about": "By transition-state theory, at kT/h over the highest in free energy of the top and the two sides, with no tunnelling, diffusion or count of equivalent paths. Where two fragments meet, a constant is per site, and is to be multiplied by both coverages. The adsorbate's atoms vibrate harmonically on a rigid slab, with imaginary modes and those under 50 cm⁻¹ raised to that, which understates the entropy of what is loosely bound. They leave out the layer's own vibrations and the entropy of its arrangements.", "°C": [200, 300, 400], "forward": {"rev-vdW-DF2_zero_point_change_to_the_top_eV": -0.08, "rev-vdW-DF2_prefactor_over_the_top_at_300_°C_per_s": "9.7e+12", "log10_rate_constant_per_s": {"rev-vdW-DF2": [3.4, 5.1, 6.4], "r²SCAN+rVV10": [3.9, 5.5, 6.7], "optB88-vdW": [3.2, 5.0, 6.2], "RPBE": [2.4, 4.3, 5.7], "range": [1.5, 1.2, 1.0], "range_without_RPBE": [0.7, 0.5, 0.5]}}, "backward": {"rev-vdW-DF2_zero_point_change_to_the_top_eV": 0.02, "rev-vdW-DF2_prefactor_over_the_top_at_300_°C_per_s": "1.8e+13", "log10_rate_constant_per_s": {"rev-vdW-DF2": [-7.0, -3.4, -0.9], "r²SCAN+rVV10": [-8.1, -4.3, -1.6], "optB88-vdW": [-6.2, -2.8, -0.4], "RPBE": [-7.1, -3.5, -1.0], "range": [1.9, 1.5, 1.2], "range_without_RPBE": [1.9, 1.5, 1.2]}}, "from_the_gas": {"about": "Of an ideal gas that is trapped at every collision, and then either leaves or takes this step, on 15 sites a nm². It assumes a free way to where the path begins, which may be a ready hole in the layer, so the real chance may be orders of magnitude lower.", "collisions_per_site_and_s_at_10_Pa": [15000.0, 13000.0, 12000.0], "log10_chance_per_collision_if_the_way_in_is_free": {"rev-vdW-DF2": [-5.7, -5.4, -5.1], "r²SCAN+rVV10": [-3.8, -3.8, -3.8], "optB88-vdW": [-5.4, -5.1, -4.9], "RPBE": [-16.1, -14.0, -12.5], "range": [12.3, 10.2, 8.7], "range_without_RPBE": [1.9, 1.6, 1.3]}}}, "in_rev-vdW-DF2": {"apart": {"HCHO*": "C to 1 Ru; O to 2 Ru", "CH2*": "C to 3 Ru; H to 1 Ru", "O*": "O to 3 Ru"}, "along_the_path": {"before": {"eV_against_the_top_on_the_structures_mesh": -0.86, "parting_C1–O4_Å": 1.35, "bonded": "C to 1 Ru; O to 2 Ru"}, "top": {"eV_against_the_top_on_the_structures_mesh": 0.0, "parting_C1–O4_Å": 1.98, "bonded": "C to 1 Ru; O to 3 Ru"}, "after": {"eV_against_the_top_on_the_structures_mesh": -1.35, "parting_C1–O4_Å": 2.81, "bonded": "C to 2 Ru; O to 3 Ru"}}, "at_the_top": {"bonds_to_the_slab_Å": {"C1–Ru(s)": [1.98], "O4–Ru(s)": [2.02, 2.05, 2.05]}, "own_bonds_Å": {"C1–H2": 1.1, "C1–H3": 1.1}, "bader_charge_e": -0.75, "bader_charges_e": {"C1": -0.11, "H2": 0.09, "H3": 0.08, "O4": -0.81}, "work_function_eV": {"the_layer_alone": 5.26, "with_it": 5.12}, "wavenumbers_cm-1": "420i 171 270 371 423 480 573 697 926 1325 2982 3091", "to_the_nearest_spectators_Å": ["H2–Cl(l) 2.64", "H3–Cl(l) 2.90", "O4–Cl(l) 3.16"], "structure_Å": "C1 0.00 0.00 1.99; H2 -0.27 -0.82 2.67; H3 0.29 0.93 2.50; O4 -1.72 0.69 1.29; Ru(s) -0.32 -0.13 0.04; Ru(s) -3.15 -0.19 0.10; Ru(s) -1.75 2.29 0.05; Cl(l) -0.38 -3.35 1.92; Cl(l) 1.61 3.47 2.05; Cl(l) -3.94 -1.42 2.09"}}, "doubts": ["The barrier to getting through the layer from the gas has no estimate here, and may be what limits this step."], "run_times": ["a search for a fragment's layers with the learned potential PET-MAD (77 atoms): 969 s on 16 vCPUs (AMD EPYC).", "anneals by molecular dynamics, and relaxations with a learned potential, and not DFT (70 atoms): 92 s on one shared H100.", "relaxations with a learned potential, and not DFT (70 atoms): 1 s on one shared H100.", "rev-vdW-DF2 relaxation of a slab in our DFT code, 4 runs (70 atoms): 33 to 39 s each on 16 vCPUs (AMD EPYC).", "rev-vdW-DF2 single point on a slab in our DFT code, with a search for lower electronic states, 3 runs (70 to 74 atoms): 41 to 373 s each on 16 vCPUs (AMD EPYC, Intel Xeon).", "a search for a fragment's poses with the learned potential PET-MAD (68 atoms): 86 s on 16 vCPUs (AMD EPYC).", "a search for a step's saddles with the learned potential PET-MAD, 2 runs (68 to 74 atoms): 395 to 989 s each on 16 vCPUs (AMD EPYC).", "a search for a fragment's poses among spectators with the learned potential PET-MAD (74 atoms): 245 s on 16 vCPUs (AMD EPYC).", "rev-vdW-DF2 search for a saddle and its ends in our DFT code, with the learned potential PET-MAD choosing the steps (74 atoms): 918 s on 16 vCPUs (AMD EPYC).", "r²SCAN+rVV10 single point on a slab in our DFT code, with a search for lower electronic states, 2 runs (70 to 74 atoms): 159 to 240 s each on 16 vCPUs (AMD EPYC, Intel Xeon).", "optB88-vdW single point on a slab in our DFT code, with a search for lower electronic states, 2 runs (70 to 74 atoms): 43 to 45 s each on 16 vCPUs (AMD EPYC).", "RPBE single point on a slab in our DFT code, with a search for lower electronic states, 2 runs (70 to 74 atoms): 26 to 108 s each on 16 vCPUs (AMD EPYC, Intel Xeon).", "rev-vdW-DF2 force constants of an adsorbate by finite differences in our DFT code (74 atoms): 393 s on 16 vCPUs (Intel Xeon)."]}